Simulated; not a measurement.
{"material": "amorphous SiO₂/largely crystalline HfO₂ with an oxide layer of U, at 10.9×10¹⁴ cations/cm²", "family": "thinner and thicker dipole layers between amorphous silica and largely crystalline hafnia", "design": {"dopant": "U", "codopant": null, "share": 50, "cations": 12}, "added_cations_1e14_per_cm2": {"U": 10.88}, "method": "Learned potentials made this structure. NEP89 quenched the two films, and PET-MAD relaxed them, and then, with every mass set to 25 u, melted the middle of the stack at 5000 K, held it at 3200 K for 4.5 ps, cooled it to 1400 K in 9 ps and then to 100 K, and relaxed it. r²SCAN at 500 eV (PAW, Γ point, dipole correction) then relaxed it for up to 12 steps, towards 0.12 eV/Å. Atoms tagged 0 stayed where the potentials put them, and those tagged 2 moved as one body. The undoped stacks' and crystalline oxides' values were calculated beforehand in the DFT code, with the same PAW files. A threshold shift is the vacuum step of a blank, which is the same stack with a layer of HfO₂, less this stack's. The blank's layer has as many cations as this one. What HSE06 adds to the blank is taken from a blank with eight. No cell was tested for whether bonds still join the silica to the hafnia.", "check_against_measurements": "At this dose the method failed its check. With La, Al and Y, mean shifts from the blank were 0.37 V off, where predicting no shift gives 0.29, though the three came out in the measured order. From the stack with no layer, which wasn't the check's zero, they were 0.20 V off. The measured values were interpolated or scaled from other doses, and the other elements and quantities are unchecked at this one. No measured shift was compared for U.", "limits": "There is no silicon channel, gate metal or fixed charge, and the layer was put at the interface by hand. The potentials have no explicit long-range electrostatics. PET-MAD's energies favour large dipoles more than r²SCAN's do, so it probably exaggerates differences between layers. The slab's free faces can set its gap. The melt's height is fixed by an assumed volume for each oxide, which the added thickness mostly repeats.", "note": "This is one small glass. Its step scatters from glass to glass by 0.6 to 1.2 V, depending on the layer, so only the mean of many is a prediction. A state's shares are as the DFT code divides it among the atoms, and another division would give other shares.", "zero_of_the_shifts": "The blank only adds HfO₂ to HfO₂, which should shift nothing, yet its vacuum step lies 0.41 ± 0.05 V from that of the stack with no layer, for an unknown cause. So the zero of these shifts is unsure by about that much, and those from the blank were mostly more negative than the measured ones. This layer's mean shift is negative from the blank and positive from the stack with no layer, so the calculation doesn't show which way it moves a threshold.", "threshold_shift_of_all_cells_V": {"mean": -0.301, "standard_error": 0.068, "cells": 117, "mean_from_the_stack_with_no_layer": 0.096}, "r2SCAN": {"vacuum_step_hafnia_less_silica_eV": -1.264, "slab_gap_eV": 1.193, "highest_filled_state_shares": {"O": 0.95, "Si": 0.0, "Hf": 0.05, "U": 0.0}, "lowest_empty_state_shares": {"O": 0.11, "Si": 0.0, "Hf": 0.0, "U": 0.89}, "threshold_shift_V": -0.485, "largest_force_left_eV_per_angstrom": 0.095, "dopants": {"U": {"effective_coordination_number": 4.88, "oxygen_bond_angstrom": 2.027, "share_of_its_oxygens_on_Si": 0.18, "share_of_its_oxygens_on_Hf": 0.43}}, "Si_O_Si_bridges": 43, "oxygens_on_one_Si": 10, "O_O_bonds": 0}, "structure_from_the_learned_potentials": {"cell_angstrom": [10.5, 10.5, 33.0], "elements": "O Si O O O Si Si Si Si O O Si O O O O Si O O O O O O Si O Si O O O O O Si O O O O Si O O Si O O Si O Si Si O O O Si Si Si Si O Si Si O Si O O O Si Si O O O O O O O O O O Hf O O O Hf Hf Hf O O O Hf O O O O Hf Hf Hf Hf O Hf Hf O O O O O Hf Hf O O O Hf Hf Hf O O O O O O O Hf O O O O O O O Hf O O Hf Hf Hf O O Hf O O O O Hf O O O O O O Hf O O O O O O O O O O O O O O O U U O O O O O O U O O U O U O O O O O O U U O O O O U O U U O U U", "tags": "100111011111110000011000110101110111101010111000010100011101000001110001222211122121211111112122112221212221222211121112211212122111221122112212111111111111111111111111111111111111111111111111", "positions_angstrom": [[2.827, 0.07, 9.407], [4.524, 10.298, 6.018], [1.972, 4.996, 6.564], [5.18, 9.88, 10.07], [9.951, 6.899, 10.734], [2.71, 5.411, 16.169], [3.104, 3.962, 7.134], [7.026, 7.295, 11.284], [4.774, 0.766, 10.957], [1.315, 8.703, 10.288], [9.678, 3.581, 17.826], [2.06, 10.159, 10.762], [3.877, 2.983, 13.259], [7.376, 3.688, 10.869], [4.598, 0.019, 7.656], [3.506, 0.895, 5.355], [0.924, 6.164, 7.03], [7.426, 4.479, 6.411], [9.435, 8.549, 8.728], [2.994, 6.649, 12.422], [7.286, 8.77, 10.747], [1.912, 10.171, 6.96], [0.801, 6.593, 8.599], [9.848, 1.529, 6.362], [0.271, 5.71, 18.676], [9.568, 6.379, 12.213], [3.828, 8.836, 5.794], [9.264, 2.254, 12.11], [4.62, 3.964, 6.467], [2.692, 2.205, 16.861], [4.454, 4.917, 10.941], [0.17, 7.752, 9.58], [3.237, 8.404, 8.313], [6.864, 3.992, 15.958], [5.465, 7.242, 11.722], [5.54, 1.806, 15.305], [2.34, 3.165, 12.698], [7.57, 10.186, 7.612], [4.524, 2.255, 10.211], [2.565, 8.672, 6.838], [0.791, 0.369, 11.403], [9.697, 3.078, 6.769], [8.29, 3.548, 12.2], [1.381, 4.567, 16.616], [4.48, 6.036, 12.13], [2.15, 1.126, 6.238], [9.974, 0.565, 7.676], [9.91, 5.659, 6.646], [6.497, 2.114, 6.998], [3.686, 3.732, 10.118], [7.138, 0.727, 6.428], [7.609, 10.298, 11.175], [8.919, 4.444, 7.117], [8.658, 4.427, 8.736], [4.135, 9.626, 8.941], [7.312, 4.669, 9.604], [8.499, 0.32, 9.9], [1.814, 6.127, 13.424], [6.092, 4.233, 8.614], [0.125, 1.46, 16.622], [2.488, 2.455, 7.134], [8.942, 10.105, 8.494], [6.124, 3.7, 7.07], [1.508, 7.546, 6.356], [8.492, 1.073, 5.583], [7.19, 6.206, 10.082], [6.308, 0.761, 11.6], [8.084, 7.004, 12.498], [3.309, 4.565, 8.6], [6.03, 0.002, 5.482], [0.724, 1.404, 5.505], [2.382, 3.339, 11.047], [3.535, 2.793, 25.827], [5.285, 3.91, 26.108], [0.038, 5.32, 25.626], [5.278, 5.28, 27.577], [1.296, 3.883, 23.858], [7.083, 0.13, 23.469], [4.784, 2.752, 22.525], [7.038, 1.327, 27.218], [7.036, 0.07, 25.636], [3.379, 4.332, 22.144], [1.784, 0.03, 27.59], [5.605, 7.805, 21.221], [7.032, 8.044, 25.819], [5.353, 9.657, 24.097], [0.536, 1.395, 22.012], [3.288, 0.283, 14.414], [10.418, 5.454, 23.571], [3.567, 10.16, 23.278], [8.576, 2.673, 22.446], [1.816, 7.209, 18.85], [3.523, 5.32, 25.627], [1.004, 10.422, 20.349], [8.788, 3.908, 26.111], [8.782, 5.283, 27.578], [1.738, 9.664, 23.989], [8.333, 0.642, 21.639], [8.79, 0.031, 27.588], [5.285, 0.031, 27.591], [5.282, 9.161, 26.118], [1.737, 3.086, 22.112], [3.532, 0.069, 25.634], [8.667, 2.849, 20.252], [0.037, 2.793, 25.829], [3.528, 6.572, 27.212], [1.786, 3.911, 26.115], [10.431, 0.075, 23.54], [0.037, 0.071, 25.63], [0.031, 8.045, 25.822], [5.289, 2.473, 27.638], [1.778, 7.724, 27.642], [8.72, 4.112, 24.018], [3.967, 2.424, 20.571], [3.119, 1.836, 23.153], [3.536, 1.324, 27.218], [2.28, 0.882, 19.078], [5.448, 4.041, 23.975], [10.012, 6.61, 20.927], [1.788, 2.473, 27.645], [5.283, 7.721, 27.64], [10.133, 0.882, 19.141], [5.471, 9.42, 19.847], [7.03, 6.574, 27.207], [1.455, 6.635, 23.341], [7.028, 5.319, 25.622], [3.131, 6.369, 22.391], [8.783, 9.161, 26.114], [0.037, 1.322, 27.218], [6.966, 8.987, 22.183], [0.044, 9.282, 21.875], [6.936, 5.377, 23.472], [7.039, 2.794, 25.824], [8.778, 7.723, 27.639], [5.083, 0.601, 22.046], [10.237, 4.172, 21.866], [1.781, 9.161, 26.115], [3.531, 8.044, 25.828], [0.24, 9.918, 14.48], [8.973, 1.416, 23.95], [1.782, 5.281, 27.588], [8.786, 2.474, 27.645], [8.807, 9.37, 23.907], [0.031, 6.575, 27.212], [9.583, 3.824, 15.2], [2.271, 6.414, 14.957], [8.945, 6.342, 15.521], [3.89, 8.295, 22.287], [5.129, 6.792, 19.578], [1.298, 3.32, 19.839], [2.757, 10.305, 21.306], [0.344, 6.775, 13.156], [8.716, 1.195, 14.695], [0.743, 8.886, 19.119], [6.321, 1.474, 19.789], [6.706, 2.104, 23.001], [4.74, 0.546, 17.756], [4.686, 8.892, 16.116], [8.181, 5.539, 18.637], [8.123, 0.781, 19.558], [3.982, 0.44, 16.022], [1.98, 9.875, 16.64], [7.77, 1.394, 17.487], [8.706, 6.647, 23.317], [3.362, 8.591, 18.61], [3.41, 0.164, 11.726], [7.247, 3.357, 13.418], [8.819, 8.144, 21.649], [5.146, 5.415, 13.481], [8.471, 9.248, 19.853], [10.187, 0.779, 13.164], [0.571, 7.488, 16.938], [9.046, 4.902, 20.17], [6.525, 7.179, 17.16], [1.345, 2.059, 13.347], [5.376, 6.326, 22.63], [9.334, 4.786, 12.273], [3.946, 4.452, 15.806], [8.922, 9.426, 16.985], [8.58, 2.572, 16.122], [5.453, 3.663, 14.538], [1.714, 4.541, 13.264], [2.413, 6.548, 20.59], [7.466, 4.389, 21.798], [8.584, 10.161, 12.459], [4.997, 7.843, 17.826], [7.48, 6.872, 20.92], [0.169, 9.654, 16.744], [9.891, 5.745, 16.892], [3.112, 6.326, 17.459], [4.343, 0.582, 20.006], [1.214, 2.611, 18.009]]}, "structure_after_r2SCAN": {"cell_angstrom": [10.5, 10.5, 33.0], "elements": "O Si O O O Si Si Si Si O O Si O O O O Si O O O O O O Si O Si O O O O O Si O O O O Si O O Si O O Si O Si Si O O O Si Si Si Si O Si Si O Si O O O Si Si O O O O O O O O O O Hf O O O Hf Hf Hf O O O Hf O O O O Hf Hf Hf Hf O Hf Hf O O O O O Hf Hf O O O Hf Hf Hf O O O O O O O Hf O O O O O O O Hf O O Hf Hf Hf O O Hf O O O O Hf O O O O O O Hf O O O O O O O O O O O O O O O U U O O O O O O U O O U O U O O O O O O U U O O O O U O U U O U U", "tags": "100111011111110000011000110101110111101010111000010100011101000001110001222211122121211111112122112221212221222211121112211212122111221122112212111111111111111111111111111111111111111111111111", "positions_angstrom": [[2.822, 0.079, 9.395], [4.524, 10.298, 6.018], [1.972, 4.996, 6.564], [5.16, 9.904, 10.08], [9.941, 6.905, 10.716], [2.632, 5.772, 16.241], [3.104, 3.962, 7.134], [6.989, 7.354, 11.193], [4.739, 0.795, 10.95], [1.3, 8.722, 10.303], [9.514, 4.042, 17.722], [2.048, 10.18, 10.746], [3.79, 3.185, 13.299], [7.292, 3.88, 10.941], [4.598, 0.019, 7.656], [3.506, 0.895, 5.355], [0.924, 6.164, 7.03], [7.426, 4.479, 6.411], [9.435, 8.549, 8.728], [2.927, 6.784, 12.385], [7.298, 8.836, 10.721], [1.912, 10.171, 6.96], [0.801, 6.593, 8.599], [9.848, 1.529, 6.362], [-0.087, 6.217, 18.953], [9.525, 6.446, 12.196], [3.828, 8.836, 5.794], [9.124, 2.335, 12.057], [4.62, 3.964, 6.467], [2.554, 2.538, 16.834], [4.395, 4.993, 10.941], [0.171, 7.761, 9.569], [3.237, 8.404, 8.313], [6.818, 4.336, 16.023], [5.415, 7.333, 11.597], [5.488, 2.173, 15.313], [2.264, 3.342, 12.702], [7.57, 10.186, 7.612], [4.462, 2.303, 10.254], [2.565, 8.672, 6.838], [0.772, 0.423, 11.365], [9.697, 3.078, 6.769], [8.23, 3.677, 12.24], [1.283, 5.0, 16.808], [4.402, 6.176, 12.052], [2.15, 1.126, 6.238], [9.974, 0.565, 7.676], [9.91, 5.659, 6.646], [6.497, 2.114, 6.998], [3.646, 3.786, 10.121], [7.138, 0.727, 6.428], [7.591, 10.366, 11.154], [8.919, 4.444, 7.117], [8.658, 4.427, 8.736], [4.135, 9.626, 8.941], [7.303, 4.734, 9.576], [8.509, 0.358, 9.892], [1.753, 6.305, 13.427], [6.092, 4.233, 8.614], [0.004, 1.838, 16.718], [2.488, 2.455, 7.134], [8.942, 10.105, 8.494], [6.124, 3.7, 7.07], [1.508, 7.546, 6.356], [8.492, 1.073, 5.583], [7.169, 6.299, 9.965], [6.282, 0.818, 11.581], [8.012, 7.02, 12.428], [3.309, 4.565, 8.6], [6.03, 0.002, 5.482], [0.724, 1.404, 5.505], [2.327, 3.461, 11.059], [3.286, 3.39, 25.864], [5.036, 4.507, 26.145], [-0.211, 5.917, 25.663], [5.029, 5.878, 27.614], [1.044, 4.452, 23.878], [6.836, 0.735, 23.502], [4.546, 3.316, 22.546], [6.789, 1.924, 27.254], [6.787, 0.667, 25.672], [3.155, 4.829, 22.13], [1.535, 0.627, 27.626], [5.397, 8.282, 21.289], [6.784, 8.641, 25.855], [5.126, 10.245, 24.125], [0.343, 1.916, 22.048], [3.166, 0.634, 14.418], [10.178, 6.052, 23.549], [3.336, 10.696, 23.316], [8.41, 3.23, 22.451], [1.598, 7.579, 18.88], [3.274, 5.918, 25.663], [0.834, 10.802, 20.39], [8.54, 4.505, 26.148], [8.533, 5.88, 27.615], [1.514, 10.236, 24.03], [8.136, 1.193, 21.676], [8.542, 0.628, 27.624], [5.037, 0.628, 27.628], [5.034, 9.758, 26.155], [1.471, 3.635, 22.146], [3.283, 0.666, 25.671], [8.478, 3.376, 20.257], [-0.211, 3.39, 25.865], [3.28, 7.169, 27.248], [1.537, 4.508, 26.151], [10.228, 0.66, 23.591], [-0.212, 0.668, 25.667], [-0.218, 8.642, 25.858], [5.04, 3.07, 27.674], [1.529, 8.321, 27.678], [8.482, 4.681, 24.026], [3.912, 2.942, 20.502], [2.894, 2.361, 23.128], [3.288, 1.921, 27.254], [2.136, 1.318, 19.123], [5.206, 4.576, 24.005], [9.829, 7.121, 21.389], [1.539, 3.07, 27.682], [5.034, 8.318, 27.676], [10.044, 1.418, 19.247], [5.222, 9.884, 19.918], [6.781, 7.171, 27.244], [1.289, 7.153, 23.461], [6.779, 5.916, 25.659], [2.92, 6.878, 22.464], [8.534, 9.758, 26.151], [-0.212, 1.919, 27.255], [6.729, 9.54, 22.217], [-0.118, 9.81, 21.963], [6.73, 5.898, 23.57], [6.79, 3.391, 25.861], [8.53, 8.32, 27.675], [4.894, 1.157, 22.081], [10.037, 4.678, 21.884], [1.532, 9.758, 26.152], [3.282, 8.641, 25.864], [0.204, 10.055, 14.465], [8.737, 1.986, 23.976], [1.533, 5.878, 27.625], [8.538, 3.071, 27.681], [8.574, 9.956, 23.906], [-0.218, 7.172, 27.248], [9.447, 4.334, 15.214], [2.19, 6.664, 14.948], [8.774, 6.946, 15.655], [3.704, 8.781, 22.374], [4.977, 7.236, 19.674], [1.204, 3.755, 19.81], [2.596, 10.752, 21.323], [0.266, 6.915, 13.156], [8.872, 1.482, 14.694], [0.574, 9.297, 19.119], [6.19, 1.932, 19.746], [6.508, 2.707, 22.946], [4.594, 0.857, 17.779], [4.466, 9.299, 16.091], [7.938, 5.921, 18.596], [8.026, 1.363, 19.594], [3.814, 0.769, 16.048], [1.819, 10.184, 16.645], [7.72, 1.785, 17.487], [8.386, 7.256, 23.494], [3.139, 8.976, 18.662], [3.383, 0.179, 11.724], [7.253, 3.549, 13.538], [8.606, 8.734, 21.828], [5.089, 5.625, 13.445], [8.408, 9.829, 19.97], [10.151, 0.893, 13.078], [0.43, 7.741, 16.979], [8.767, 5.577, 20.227], [6.286, 7.609, 17.206], [1.243, 2.23, 13.29], [5.193, 6.798, 22.64], [9.343, 4.85, 12.32], [3.857, 4.795, 15.854], [8.777, 9.694, 16.886], [8.409, 2.94, 16.006], [5.336, 3.956, 14.552], [1.659, 4.714, 13.301], [2.165, 7.051, 20.675], [7.347, 5.021, 21.78], [8.549, 10.237, 12.467], [4.787, 8.277, 17.9], [7.37, 7.442, 20.872], [0.017, 9.932, 16.673], [9.694, 6.009, 16.854], [3.023, 6.73, 17.503], [4.191, 1.086, 20.037], [1.073, 2.951, 18.046]]}, "run_times": ["melt and quench of 2 cells with the learned potential PET-MAD, 64 runs (192 atoms): 3,184 to 7,906 s each on 4 vCPUs (AMD EPYC, Intel Xeon).", "r²SCAN relaxation, 128 runs (192 atoms): 1,016 to 10,690 s each on 16 vCPUs (AMD EPYC, Intel Xeon).", "HSE06 single point, 4 runs (192 atoms): 844 to 1,442 s each on 16 vCPUs (AMD EPYC)."]}